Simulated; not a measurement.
{"formula": "Sr4Pd5P5", "space_group": "Cmcm", "property": "surface energy and work function", "of": {"face": "(0 0 1)", "terminations": ["Sr4Pd, with Pd4P5 at 2.16 Å beneath it as cut", "Pd4P5, with Sr4Pd at 2.16 Å beneath it as cut"]}, "method": {"name": "r²SCAN on a slab", "program": "dft", "known_error": "In our r²SCAN tests, work functions were 0.2 eV too low on average and up to 0.7 (37 faces of 16 crystals), and five elements' mean surface energies within 21% of measurement; compounds' are untested."}, "notes": ["The surface stress is rough: in our test on one face of a metal, it went from 0.8 to 1.9 N/m with the mesh and the thickness.", "The cut breaks 19.8 Sr–P (3.20 to 3.27 Å), 10.7 Sr–Pd (3.17 to 3.24 Å), 3.0 Pd–P (2.54 to 2.56 Å) and 3.0 Pd–Pd (3.00 Å) bonds per nm², for the two new faces together.", "The slab's two sides differ, so its energy and stress are their means, and any pair of numbers is in the order of the terminations.", "The slab is bare and stoichiometric. A learned potential (PET-OMat) chose its cut and starting positions, from which r²SCAN relaxed it, with its middle held. A reconstruction may have been missed, and no other thickness was tried."], "structure": {"cell": {"a": 4.175, "b": 31.469, "c": 8.645}, "sites": [["Sr", "8f", 0, 0.1936, 0.0043], ["Sr", "8f", 0, 0.4208, -0.0006], ["Pd", "4a", 0, 0, 0], ["Pd", "4c", 0, 0.1183, 0.25], ["Pd", "4c", 0, 0.5, 0.25], ["Pd", "4c", 0, 0.7337, 0.25], ["Pd", "4c", 0, 0.8801, 0.25], ["P", "4c", 0, 0.0424, 0.25], ["P", "4c", 0, 0.2711, 0.25], ["P", "4c", 0, 0.3431, 0.25], ["P", "4c", 0, 0.6562, 0.25], ["P", "4c", 0, 0.9565, 0.25]], "relaxed_in": "r²SCAN", "starting_structure": "a measured one from the Crystallography Open Database", "slab": {"atoms": 56, "thickness_A": 17.3, "surface_cell": {"a": 4.17, "b": 15.87, "gamma": 97.6}}}, "values": {"mean_surface_energy_J_per_m2": 1.31, "work_function_eV": [3.22, 5.23], "mean_tensile_surface_stress_averaged_over_directions_N_per_m": 0.7, "outer_atoms_move_out_from_slab_middle_A": [{"Sr": -0.08, "Pd": -0.3}, {"Pd": 0.11, "P": {"least": -0.15, "greatest": 0.14}}]}, "ground_state": {"method": "r²SCAN", "program": "dft", "energy_above_hull_meV_per_atom": 0, "magnetic_order": "none"}, "notes_on_the_results": {"notes": ["Another cut of this face gives 1.19 J/m², as the mean of its two sides."]}, "run_times": {"this_property": ["The learned potential PET-OMat, first guess at the structure, which DFT may not use (28 atoms): 13 s on 4 vCPUs (Intel Xeon).", "The learned potential PET-OMat, screening and relaxations of candidate slabs, 4 runs: from 32 s (at most 112 atoms, 1 face) to 7.4 min (at most 112 atoms, 13 faces) on 16 vCPUs, summing to 11 min.", "r²SCAN relaxation in a fixed cell, 4 runs (cell with vacuum): from 35 s (28 atoms, 45 k-points, 4 steps) to 6.5 min (56 atoms, 27 k-points, 6 steps) on 16 vCPUs, summing to 15 min.", "r²SCAN single point, 7 runs: from 50 s (28 atoms, 91 k-points, cell with vacuum) to 5.6 min (112 atoms, 15 k-points, cell with vacuum) on 16 vCPUs (Intel Xeon), summing to 21 min.", "Together these used 12 vCPU-hours.", "These runs were for 4 cuts of its faces together."]}}